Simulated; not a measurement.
{"formula": "La2PtZn5", "space_group": "Cmcm", "property": "optical response and colour of a metal", "method": {"name": "r²SCAN", "program": "dft", "known_error": "In our tests on 21 metals, its reflectance near 633 nm missed the measured one by 4 percentage points in the median, but by 19 to 28 in copper, TiN and AuAl₂, and in an earlier test by 38 in VN."}, "notes": ["The spectrum is that of independent particles, without local fields or spin–orbit coupling. The free electrons' damping isn't calculated, but taken as 0.1 eV. The transitions between bands are smeared by 0.1 eV, and their lifetimes, which would smooth peaks and dips, are left out.", "A reflectance is a flat surface's at normal incidence, and the colour is that of its mirror reflection in daylight. They and ε are means over polarisations. The film is free-standing and has that mean ε, and the sunlight is AM1.5G. The sphere is far smaller than the wavelength, and a value for a range is a mean over photon energy.", "r²SCAN misplaces the f levels of La, so the transitions from or to them are unreliable.", "The lowest plasmon is taken as the first energy at which ε₁ rises through zero with an ε₂ under 2, or under 5 if that zero is sharp. The strongest peak of energy loss can lie far higher. Over 8 eV ε₁ often grazes zero, so the plasmon can be many eV wide, and another zero could have counted. Its energy hasn't been tested against measurement."], "structure": {"cell": {"a": 4.335, "b": 16.518, "c": 9.036}, "sites": [["La", "4a", 0, 0, 0], ["La", "4c", 0, 0.1925, 0.25], ["Pt", "4c", 0, 0.5548, 0.25], ["Zn", "4c", 0, 0.399, 0.25], ["Zn", "8f", 0, 0.1871, 0.612], ["Zn", "8f", 0, 0.346, 0.5153]], "relaxed_in": "r²SCAN", "starting_structure": "a calculated one from the Alexandria database"}, "values": {"unscreened_plasma_energy_of_free_electrons_eV": 3.1, "least_unscreened_plasma_energy_over_polarisations_eV": 2.4, "polarisation_of_plasmon_and_onset": "along a", "lowest_plasmon_eV": 12.7, "interband_onset_eV": null, "reflectance_percent": {"450 nm": 52, "550 nm": 61, "633 nm": 65, "650 nm": 66}, "permittivity_at_633_nm": {"ε1": -10, "ε2": 16}, "interband_ε2": {"0.5 eV": 102, "0.75 eV": 76, "1 eV": 57, "1.25 eV": 40, "1.5 eV": 28, "2 eV": 15, "3 eV": 9.6, "5 eV": 8.3}, "plasmonic_quality_−ε1/ε2_at_633_nm": 0.63, "colour_CIELAB": {"L*": 82, "a*": 1, "b*": 8, "C*": 8}, "sunlight_absorbed_by_an_opaque_piece_percent": 33, "daylight_through_a_10_nm_film_percent": 30, "width_of_hyperbolic_range_eV": 0.0, "absorption_of_a_small_sphere_in_water_um2_per_um3": {"400 to 700 nm": 21, "700 to 1350 nm": 3.7}, "mean_interband_ε2_from_800_to_2500_nm": 57}, "ground_state": {"method": "r²SCAN", "program": "dft", "energy_above_hull_meV_per_atom": 31, "magnetic_order": "none"}, "notes_on_the_results": {"notes": ["The free electrons' plasma energy is 3.10 eV (3.8 along a, 2.4 along b and 2.9 along c). The plasmon is given for light polarised along a, where the crystal conducts best. That polarisation's ε₁ first rises through zero at 3.37 eV, but with an ε₂ of 8.9 that is too damped to count as a plasmon. The lowest zero that is sharp, or has little loss, is the plasmon at 12.70 eV.", "For light polarised along a, the ε₂ of the transitions between bands is already over 1 at 0.3 eV, the lowest energy that is looked at, so no onset is given. A clear window, in which it stays under 1 just above the plasmon, is looked for only where the plasmon lies under 5 eV.", "The absorption of a small sphere of it in water has no strong, clear peak between 0.5 and 5 eV, but rises to 64 μm² per μm³ by 5 eV. The sphere's plasmon needs ε₁ near −3.5 and a small ε₂.", "From 3.37 eV to 4.16 eV, ε₁ is negative for one polarisation and positive for another, and that is the widest of several such stretches. But to count as hyperbolic it has to be larger in size than ε₂ in both, and no such range is 0.05 eV wide. Within that stretch it comes nearest at 4.04 eV, where ε is 0.96 + 10i along a, −1.0 + 6.9i along b and −1.7 + 7.2i along c."]}, "run_times": {"this_property": ["r²SCAN single point with independent-particle optics (16 atoms, 192 k-points, 96-point k-mesh for the optics, 254 bands, k·p interpolation between the k-points): 4.5 min on 4 vCPUs (AMD EPYC)."]}}